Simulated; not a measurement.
{"material": "amorphous Sc₀.₇Er₀.₃O₁.₅ on GaN", "family": "amorphous insulators on GaN and silicon carbide", "design": {"channel": "GaN", "host": "Sc", "guest": "Er", "share": 0.3, "nitrogen": 0}, "what": "one periodic stack of amorphous Sc₀.₇Er₀.₃O₁.₅ and GaN(0001), with two interfaces", "formula": "Er13Ga120Sc31H18N120O75", "method": "Quenched from the melt with the learned potential PET-MAD, and partly relaxed in r²SCAN (our DFT code) with the channel's inner planes held. The barriers use this stack's line-up, HSE06 edges for the channel, and dielectric-dependent PBE0 edges for the vibrating glass. The channel is two mirrored halves, whose backs are capped with hydrogen and face each other across a gap.", "check_against_measurements": {"summary": "Barriers for holes were compared with 18 photoemission values from three groups, mostly of simple oxides on GaN. A change of insulator within one group's values was 0.63 eV off, against 1.03 eV for predicting no change, but among the metal oxides alone it was hardly better than predicting no change. Barriers for electrons failed the same check (1.6 eV off, no better than no change), and oxynitrides, the interface's own dipole and the other properties are unchecked.", "properties": {"barrier for holes": {"bar": "missed, with an error in a change of 0.63 eV, where 0.5 was allowed and predicting no change gives 1.03", "least_change_taken_as_resolved": "0.65 eV"}}, "failed": {"barrier for electrons": "an error in a change of 1.63 eV, against a bar of 0.50 and 1.60 for predicting no change"}}, "known_limit": "Against 12 measured cases on GaN and SiC, ten of this method's conduction edges were within about 0.8 eV, as often high as low. MgO's was about 3 eV too low, and that of an oxide of Al and Ti 1.5 eV too high. So a change in the barrier for electrons between insulators was no better than predicting none. Where our DFT code holds a lanthanide's 4f shell in the core, it uses pslibrary's PAW files with an added f projector. That projector was set by agreement with VASP, so a repeat in VASP isn't wholly independent.", "caveats": ["The learned potential treated Er as Y. DFT has Er with its 4f shell in the core, so the edges leave out any 4f levels.", "By our own rule, a cell is partly crystallised if its cations' strongest Bragg peak is over half a perfect crystal's. Glassy ones have 0.15 to 0.4 of it, and some lie between.", "The hybrid's gaps of these glasses can miss those of real films by about 2 eV either way. Silica's is 9.9 eV against a measured 8.9 (Afanas'ev and Stesmans, 2000), and MgO's barriers on GaN are 2.3 eV for holes and 0.1 for electrons, against a measured 1.2 and 2.8 (Supardan and colleagues, 2019)."], "quench_ps": 13.8, "partly_crystallised": false, "strongest_bragg_peak_of_the_cations": 0.322, "barriers_ev": {"electrons": 1.589, "holes": 1.116}, "r2scan_gap_at_one_k_point_ev": 2.356, "largest_force_left_ev_angstrom": 0.088, "structure_from_learned_potential": {"lattice_angstrom": [[9.567, 5.524, 0.0], [-9.567, 5.524, 0.0], [0.0, 0.0, 46.303]], "sites_fractional": [["Ga", 0.0042, 0.5054, 0.6053], ["Ga", 0.1719, 0.8405, 0.6058], ["Ga", 0.0031, 0.0058, 0.6066], ["Ga", 0.1715, 0.3403, 0.606], ["Ga", 0.3387, 0.6732, 0.6064], ["Ga", 0.3364, 0.171, 0.6053], ["Ga", 0.5035, 0.5068, 0.6062], ["Ga", 0.6719, 0.8396, 0.6077], ["Ga", 0.5038, 0.0068, 0.6057], ["Ga", 0.6708, 0.3407, 0.6048], ["Ga", 0.8379, 0.6734, 0.6052], ["Ga", 0.8379, 0.1715, 0.6054], ["N", 0.1722, 0.6734, 0.5921], ["N", 0.3376, 0.0048, 0.5916], ["N", 0.1688, 0.1719, 0.5922], ["N", 0.3373, 0.5063, 0.5924], ["N", 0.5052, 0.8397, 0.5927], ["N", 0.5025, 0.3391, 0.5921], ["N", 0.6703, 0.6735, 0.5923], ["N", 0.8366, 0.0043, 0.5923], ["N", 0.671, 0.1727, 0.5922], ["N", 0.8382, 0.5065, 0.5917], ["N", 0.0047, 0.84, 0.5924], ["N", 0.0039, 0.3376, 0.5918], ["Ga", 0.1677, 0.6677, 0.55], ["Ga", 0.3338, 0.0004, 0.5497], ["Ga", 0.1666, 0.1671, 0.5501], ["Ga", 0.3338, 0.5008, 0.5501], ["Ga", 0.501, 0.834, 0.5503], ["Ga", 0.5001, 0.3341, 0.5499], ["Ga", 0.667, 0.6678, 0.5502], ["Ga", 0.8336, 0.0001, 0.5502], ["Ga", 0.6672, 0.1672, 0.5498], ["Ga", 0.8342, 0.5009, 0.5497], ["Ga", 0.0008, 0.8344, 0.55], ["Ga", 0.0006, 0.3337, 0.5498], ["N", 0.0, 0.5, 0.536], ["N", 0.1667, 0.8333, 0.536], ["N", 0.0, 0.0, 0.536], ["N", 0.1667, 0.3333, 0.536], ["N", 0.3333, 0.6667, 0.536], ["N", 0.3333, 0.1667, 0.536], ["N", 0.5, 0.5, 0.536], ["N", 0.6667, 0.8333, 0.536], ["N", 0.5, 0.0, 0.536], ["N", 0.6667, 0.3333, 0.536], ["N", 0.8333, 0.6667, 0.536], ["N", 0.8333, 0.1667, 0.536], ["Ga", 0.0, 0.5, 0.4938], ["Ga", 0.1667, 0.8333, 0.4938], ["Ga", 0.0, 0.0, 0.4938], ["Ga", 0.1667, 0.3333, 0.4938], ["Ga", 0.3333, 0.6667, 0.4938], ["Ga", 0.3333, 0.1667, 0.4938], ["Ga", 0.5, 0.5, 0.4938], ["Ga", 0.6667, 0.8333, 0.4938], ["Ga", 0.5, 0.0, 0.4938], ["Ga", 0.6667, 0.3333, 0.4938], ["Ga", 0.8333, 0.6667, 0.4938], ["Ga", 0.8333, 0.1667, 0.4938], ["N", 0.1667, 0.6667, 0.48], ["N", 0.3333, 1.0, 0.48], ["N", 0.1667, 0.1667, 0.48], ["N", 0.3333, 0.5, 0.48], ["N", 0.5, 0.8333, 0.48], ["N", 0.5, 0.3333, 0.48], ["N", 0.6667, 0.6667, 0.48], ["N", 0.8333, 1.0, 0.48], ["N", 0.6667, 0.1667, 0.48], ["N", 0.8333, 0.5, 0.48], ["N", 0.0, 0.8333, 0.48], ["N", 1.0, 0.3333, 0.48], ["Ga", 0.1667, 0.6667, 0.4377], ["Ga", 0.3333, 1.0, 0.4377], ["Ga", 0.1667, 0.1667, 0.4377], ["Ga", 0.3333, 0.5, 0.4377], ["Ga", 0.5, 0.8333, 0.4377], ["Ga", 0.5, 0.3333, 0.4377], ["Ga", 0.6667, 0.6667, 0.4377], ["Ga", 0.8333, 1.0, 0.4377], ["Ga", 0.6667, 0.1667, 0.4377], ["Ga", 0.8333, 0.5, 0.4377], ["Ga", 0.0, 0.8333, 0.4377], ["Ga", 1.0, 0.3333, 0.4377], ["N", 0.0, 0.5, 0.4239], ["N", 0.1667, 0.8333, 0.4239], ["N", 0.0, 0.0, 0.4239], ["N", 0.1667, 0.3333, 0.4239], ["N", 0.3333, 0.6667, 0.4239], ["N", 0.3333, 0.1667, 0.4239], ["N", 0.5, 0.5, 0.4239], ["N", 0.6667, 0.8333, 0.4239], ["N", 0.5, 0.0, 0.4239], ["N", 0.6667, 0.3333, 0.4239], ["N", 0.8333, 0.6667, 0.4239], ["N", 0.8333, 0.1667, 0.4239], ["Ga", 0.0, 0.5, 0.3816], ["Ga", 0.1667, 0.8333, 0.3816], ["Ga", 0.0, 0.0, 0.3816], ["Ga", 0.1667, 0.3333, 0.3816], ["Ga", 0.3333, 0.6667, 0.3816], ["Ga", 0.3333, 0.1667, 0.3816], ["Ga", 0.5, 0.5, 0.3816], ["Ga", 0.6667, 0.8333, 0.3816], ["Ga", 0.5, 0.0, 0.3816], ["Ga", 0.6667, 0.3333, 0.3816], ["Ga", 0.8333, 0.6667, 0.3816], ["Ga", 0.8333, 0.1667, 0.3816], ["N", 0.1667, 0.6667, 0.3678], ["N", 0.3333, 1.0, 0.3678], ["N", 0.1667, 0.1667, 0.3678], ["N", 0.3333, 0.5, 0.3678], ["N", 0.5, 0.8333, 0.3678], ["N", 0.5, 0.3333, 0.3678], ["N", 0.6667, 0.6667, 0.3678], ["N", 0.8333, 1.0, 0.3678], ["N", 0.6667, 0.1667, 0.3678], ["N", 0.8333, 0.5, 0.3678], ["N", 0.0, 0.8333, 0.3678], ["N", 1.0, 0.3333, 0.3678], ["H", 0.3333, 1.0, 0.3457], ["H", 0.1667, 0.1667, 0.3457], ["H", 0.3333, 0.5, 0.3457], ["H", 0.5, 0.8333, 0.3457], ["H", 0.6667, 0.6667, 0.3457], ["H", 0.6667, 0.1667, 0.3457], ["H", 0.8333, 0.5, 0.3457], ["H", 0.0, 0.8333, 0.3457], ["H", 1.0, 0.3333, 0.3457], ["Ga", 0.9978, 0.4997, 0.9986], ["Ga", 0.1618, 0.8325, 0.9991], ["Ga", 0.9927, 0.9965, 0.9998], ["Ga", 0.1628, 0.3291, 0.0081], ["Ga", 0.3259, 0.6611, 0.9987], ["Ga", 0.3339, 0.1655, 0.9976], ["Ga", 0.4973, 0.5004, 0.0016], ["Ga", 0.6665, 0.8334, 0.9996], ["Ga", 0.4945, 0.9959, 0.9986], ["Ga", 0.6617, 0.3276, 0.0005], ["Ga", 0.8304, 0.6641, 0.9998], ["Ga", 0.8266, 0.1623, 0.0018], ["N", 0.163, 0.6653, 0.0131], ["N", 0.3286, 0.998, 0.0134], ["N", 0.1651, 0.1627, 0.0135], ["N", 0.3283, 0.4984, 0.0147], ["N", 0.4947, 0.8277, 0.0126], ["N", 0.4962, 0.3318, 0.0137], ["N", 0.6659, 0.6672, 0.0143], ["N", 0.8298, 0.9983, 0.0148], ["N", 0.6594, 0.161, 0.0145], ["N", 0.8307, 0.4955, 0.0137], ["N", 0.9962, 0.8319, 0.0137], ["N", 0.9967, 0.3327, 0.014], ["Ga", 0.1664, 0.6669, 0.0555], ["Ga", 0.3329, 0.9996, 0.0554], ["Ga", 0.1671, 0.1638, 0.0566], ["Ga", 0.3347, 0.5021, 0.0572], ["Ga", 0.4997, 0.8332, 0.0553], ["Ga", 0.4994, 0.3325, 0.0558], ["Ga", 0.6677, 0.6677, 0.0561], ["Ga", 0.8328, 0.9992, 0.0564], ["Ga", 0.6647, 0.1655, 0.0563], ["Ga", 0.833, 0.4996, 0.0558], ["Ga", 0.9997, 0.8328, 0.0558], ["Ga", 0.9979, 0.3338, 0.057], ["N", 0.0, 0.5, 0.0699], ["N", 0.1667, 0.8333, 0.0699], ["N", 0.0, 0.0, 0.0699], ["N", 0.1667, 0.3333, 0.0699], ["N", 0.3333, 0.6667, 0.0699], ["N", 0.3333, 0.1667, 0.0699], ["N", 0.5, 0.5, 0.0699], ["N", 0.6667, 0.8333, 0.0699], ["N", 0.5, 0.0, 0.0699], ["N", 0.6667, 0.3333, 0.0699], ["N", 0.8333, 0.6667, 0.0699], ["N", 0.8333, 0.1667, 0.0699], ["Ga", 0.0, 0.5, 0.1122], ["Ga", 0.1667, 0.8333, 0.1122], ["Ga", 0.0, 0.0, 0.1122], ["Ga", 0.1667, 0.3333, 0.1122], ["Ga", 0.3333, 0.6667, 0.1122], ["Ga", 0.3333, 0.1667, 0.1122], ["Ga", 0.5, 0.5, 0.1122], ["Ga", 0.6667, 0.8333, 0.1122], ["Ga", 0.5, 0.0, 0.1122], ["Ga", 0.6667, 0.3333, 0.1122], ["Ga", 0.8333, 0.6667, 0.1122], ["Ga", 0.8333, 0.1667, 0.1122], ["N", 0.1667, 0.6667, 0.126], ["N", 0.3333, 1.0, 0.126], ["N", 0.1667, 0.1667, 0.126], ["N", 0.3333, 0.5, 0.126], ["N", 0.5, 0.8333, 0.126], ["N", 0.5, 0.3333, 0.126], ["N", 0.6667, 0.6667, 0.126], ["N", 0.8333, 1.0, 0.126], ["N", 0.6667, 0.1667, 0.126], ["N", 0.8333, 0.5, 0.126], ["N", 0.0, 0.8333, 0.126], ["N", 1.0, 0.3333, 0.126], ["Ga", 0.1667, 0.6667, 0.1683], ["Ga", 0.3333, 1.0, 0.1683], ["Ga", 0.1667, 0.1667, 0.1683], ["Ga", 0.3333, 0.5, 0.1683], ["Ga", 0.5, 0.8333, 0.1683], ["Ga", 0.5, 0.3333, 0.1683], ["Ga", 0.6667, 0.6667, 0.1683], ["Ga", 0.8333, 1.0, 0.1683], ["Ga", 0.6667, 0.1667, 0.1683], ["Ga", 0.8333, 0.5, 0.1683], ["Ga", 0.0, 0.8333, 0.1683], ["Ga", 1.0, 0.3333, 0.1683], ["N", 0.0, 0.5, 0.1821], ["N", 0.1667, 0.8333, 0.1821], ["N", 0.0, 0.0, 0.1821], ["N", 0.1667, 0.3333, 0.1821], ["N", 0.3333, 0.6667, 0.1821], ["N", 0.3333, 0.1667, 0.1821], ["N", 0.5, 0.5, 0.1821], ["N", 0.6667, 0.8333, 0.1821], ["N", 0.5, 0.0, 0.1821], ["N", 0.6667, 0.3333, 0.1821], ["N", 0.8333, 0.6667, 0.1821], ["N", 0.8333, 0.1667, 0.1821], ["Ga", 0.0, 0.5, 0.2244], ["Ga", 0.1667, 0.8333, 0.2244], ["Ga", 0.0, 0.0, 0.2244], ["Ga", 0.1667, 0.3333, 0.2244], ["Ga", 0.3333, 0.6667, 0.2244], ["Ga", 0.3333, 0.1667, 0.2244], ["Ga", 0.5, 0.5, 0.2244], ["Ga", 0.6667, 0.8333, 0.2244], ["Ga", 0.5, 0.0, 0.2244], ["Ga", 0.6667, 0.3333, 0.2244], ["Ga", 0.8333, 0.6667, 0.2244], ["Ga", 0.8333, 0.1667, 0.2244], ["N", 0.1667, 0.6667, 0.2382], ["N", 0.3333, 1.0, 0.2382], ["N", 0.1667, 0.1667, 0.2382], ["N", 0.3333, 0.5, 0.2382], ["N", 0.5, 0.8333, 0.2382], ["N", 0.5, 0.3333, 0.2382], ["N", 0.6667, 0.6667, 0.2382], ["N", 0.8333, 1.0, 0.2382], ["N", 0.6667, 0.1667, 0.2382], ["N", 0.8333, 0.5, 0.2382], ["N", 0.0, 0.8333, 0.2382], ["N", 1.0, 0.3333, 0.2382], ["H", 0.3333, 1.0, 0.2602], ["H", 0.1667, 0.1667, 0.2602], ["H", 0.3333, 0.5, 0.2602], ["H", 0.5, 0.8333, 0.2602], ["H", 0.6667, 0.6667, 0.2602], ["H", 0.6667, 0.1667, 0.2602], ["H", 0.8333, 0.5, 0.2602], ["H", 0.0, 0.8333, 0.2602], ["H", 1.0, 0.3333, 0.2602], ["O", 0.1801, 0.3473, 0.6465], ["O", 0.5101, 0.0235, 0.6463], ["Sc", 0.4735, 0.4961, 0.8774], ["Sc", 0.7966, 0.5867, 0.8289], ["O", 0.5674, 0.0015, 0.8471], ["Sc", 0.0645, 0.2521, 0.8821], ["O", 0.6513, 0.3115, 0.9605], ["O", 0.8275, 0.644, 0.9605], ["Er", 0.6369, 0.4847, 0.937], ["O", 0.981, 0.0906, 0.8455], ["O", 0.7429, 0.944, 0.8831], ["O", 0.9006, 0.2894, 0.8605], ["Er", 0.912, 0.8954, 0.8731], ["O", 0.4535, 0.7895, 0.9119], ["Er", 0.3654, 0.5273, 0.6783], ["O", 0.8504, 0.3301, 0.6969], ["Er", 0.9658, 0.2412, 0.7861], ["O", 0.4579, 0.7876, 0.7951], ["Sc", 0.7771, 0.0826, 0.8491], ["O", 0.4755, 0.7234, 0.704], ["Sc", 0.6767, 0.5167, 0.664], ["O", 0.3582, 0.2284, 0.7478], ["O", 0.4968, 0.6526, 0.8516], ["O", 0.6783, 0.3545, 0.6449], ["O", 0.1763, 0.8435, 0.6463], ["O", 0.9938, 0.3107, 0.9168], ["O", 0.3732, 0.4767, 0.7902], ["Sc", 0.1355, 0.7827, 0.8739], ["O", 0.3427, 0.8551, 0.6909], ["O", 0.8221, 0.1676, 0.9628], ["O", 0.9997, 0.8739, 0.7641], ["O", 0.0171, 0.1753, 0.6934], ["Sc", 0.6681, 0.9432, 0.7738], ["O", 0.1083, 0.4411, 0.8087], ["Sc", 0.7502, 0.1783, 0.7295], ["Er", 0.6931, 0.3396, 0.8781], ["Sc", 0.9789, 0.6559, 0.9341], ["O", 0.8429, 0.1803, 0.646], ["O", 0.3046, 0.7859, 0.8578], ["O", 0.1765, 0.7362, 0.8002], ["Er", 0.9993, 0.8296, 0.6742], ["O", 0.986, 0.0072, 0.9607], ["Sc", 0.3445, 0.026, 0.6726], ["O", 0.6299, 0.2779, 0.7484], ["O", 0.6778, 0.7754, 0.7679], ["O", 0.1752, 0.0261, 0.6951], ["Sc", 0.0109, 0.3442, 0.6687], ["Sc", 0.5019, 0.8205, 0.8708], ["O", 0.3344, 0.1609, 0.958], ["Er", 0.5696, 0.6468, 0.8062], ["Sc", 0.6777, 0.1975, 0.6677], ["Sc", 0.3844, 0.8107, 0.73], ["O", 0.7042, 0.5539, 0.7876], ["O", 0.851, 0.0828, 0.7494], ["Er", 0.0211, 0.9618, 0.8103], ["Er", 0.1483, 0.01, 0.9322], ["O", 0.5158, 0.1811, 0.6941], ["O", 0.6853, 0.0386, 0.6925], ["Sc", 0.1625, 0.4993, 0.9255], ["Sc", 0.1734, 0.6751, 0.6681], ["O", 0.3187, 0.9813, 0.9112], ["Er", 0.0432, 0.0554, 0.7323], ["Sc", 0.0071, 0.5086, 0.7222], ["O", 0.1137, 0.1617, 0.7813], ["Sc", 0.1113, 0.7647, 0.7624], ["Sc", 0.8266, 0.3188, 0.9375], ["Sc", 0.3224, 0.2745, 0.7859], ["O", 0.8755, 0.8773, 0.7062], ["O", 0.6248, 0.4786, 0.8519], ["O", 0.2041, 0.6366, 0.7486], ["Sc", 0.2631, 0.6093, 0.7886], ["O", 0.8358, 0.6751, 0.6453], ["O", 0.9049, 0.3492, 0.7547], ["O", 0.5171, 0.5212, 0.6462], ["O", 0.2885, 0.9157, 0.7472], ["Sc", 0.8405, 0.012, 0.6734], ["O", 0.918, 0.5964, 0.75], ["Er", 0.3672, 0.9192, 0.8208], ["O", 0.1208, 0.9176, 0.8461], ["O", 0.5864, 0.6164, 0.9084], ["O", 0.655, 0.5264, 0.7074], ["O", 0.378, 0.1175, 0.7988], ["O", 0.9988, 0.0086, 0.647], ["O", 0.32, 0.1534, 0.6445], ["O", 0.4934, 0.5223, 0.9628], ["O", 0.6738, 0.8454, 0.9595], ["O", 0.1546, 0.5063, 0.6936], ["O", 0.8253, 0.4173, 0.8148], ["O", 0.9604, 0.6137, 0.8557], ["Sc", 0.9943, 0.4692, 0.8378], ["O", 0.0277, 0.508, 0.6444], ["Sc", 0.3204, 0.8288, 0.9346], ["Sc", 0.1869, 0.1859, 0.6691], ["O", 0.6795, 0.8647, 0.6476], ["O", 0.1462, 0.6577, 0.9108], ["O", 0.3528, 0.6862, 0.6469], ["O", 0.0007, 0.4944, 0.9583], ["O", 0.4698, 0.9852, 0.9593], ["Sc", 0.4402, 0.102, 0.7587], ["Er", 0.832, 0.0266, 0.9329], ["Er", 0.7865, 0.7023, 0.7415], ["O", 0.8184, 0.4787, 0.9129], ["O", 0.8245, 0.7842, 0.8294], ["O", 0.3442, 0.3355, 0.6945], ["O", 0.5179, 0.3208, 0.9035], ["O", 0.0283, 0.0798, 0.9038], ["O", 0.56, 0.0019, 0.7486], ["Sc", 0.5125, 0.6901, 0.9396], ["O", 0.7799, 0.0732, 0.8057], ["O", 0.1463, 0.8223, 0.9588], ["Sc", 0.519, 0.8602, 0.6706], ["O", 0.6726, 0.1845, 0.9103], ["Sc", 0.779, 0.4268, 0.7728], ["Sc", 0.4896, 0.1459, 0.9317], ["Sc", 0.497, 0.3273, 0.7158], ["O", 0.0066, 0.8113, 0.905], ["O", 0.0351, 0.6747, 0.6972], ["O", 0.2526, 0.4218, 0.8921], ["O", 0.3128, 0.6408, 0.958]]}, "structure_after_r2scan": {"lattice_angstrom": [[9.567, 5.524, 0.0], [-9.567, 5.524, 0.0], [0.0, 0.0, 46.303]], "sites_fractional": [["Ga", 0.0034, 0.5017, 0.6054], ["Ga", 0.1706, 0.837, 0.6062], ["Ga", 0.0019, 0.0021, 0.6071], ["Ga", 0.1706, 0.3366, 0.6063], ["Ga", 0.3378, 0.67, 0.6065], ["Ga", 0.335, 0.1675, 0.6058], ["Ga", 0.5028, 0.5039, 0.6066], ["Ga", 0.6707, 0.8366, 0.6077], ["Ga", 0.5024, 0.0032, 0.6059], ["Ga", 0.67, 0.3381, 0.6051], ["Ga", 0.8369, 0.6704, 0.6057], ["Ga", 0.837, 0.1681, 0.6056], ["N", 0.1713, 0.6705, 0.5923], ["N", 0.3364, 0.0017, 0.5919], ["N", 0.1678, 0.1686, 0.5925], ["N", 0.3364, 0.5032, 0.5926], ["N", 0.5042, 0.8368, 0.5928], ["N", 0.5014, 0.3362, 0.5924], ["N", 0.6695, 0.6705, 0.5925], ["N", 0.836, 0.0013, 0.5924], ["N", 0.67, 0.17, 0.5924], ["N", 0.8376, 0.504, 0.5919], ["N", 0.0038, 0.837, 0.5926], ["N", 0.0034, 0.3344, 0.5919], ["Ga", 0.1676, 0.6675, 0.5502], ["Ga", 0.3337, 0.0, 0.5499], ["Ga", 0.1664, 0.1668, 0.5503], ["Ga", 0.3337, 0.5004, 0.5503], ["Ga", 0.5008, 0.8338, 0.5504], ["Ga", 0.4999, 0.3338, 0.5502], ["Ga", 0.6669, 0.6675, 0.5503], ["Ga", 0.8336, 0.9998, 0.5503], ["Ga", 0.6671, 0.167, 0.55], ["Ga", 0.8341, 0.5008, 0.5499], ["Ga", 0.0006, 0.8341, 0.5503], ["Ga", 0.0006, 0.3333, 0.55], ["N", 0.0, 0.5, 0.536], ["N", 0.1667, 0.8333, 0.536], ["N", 0.0, 0.0, 0.536], ["N", 0.1667, 0.3333, 0.536], ["N", 0.3333, 0.6667, 0.536], ["N", 0.3333, 0.1667, 0.536], ["N", 0.5, 0.5, 0.536], ["N", 0.6667, 0.8333, 0.536], ["N", 0.5, 0.0, 0.536], ["N", 0.6667, 0.3333, 0.536], ["N", 0.8333, 0.6667, 0.536], ["N", 0.8333, 0.1667, 0.536], ["Ga", 0.0, 0.5, 0.4938], ["Ga", 0.1667, 0.8333, 0.4938], ["Ga", 0.0, 0.0, 0.4938], ["Ga", 0.1667, 0.3333, 0.4938], ["Ga", 0.3333, 0.6667, 0.4938], ["Ga", 0.3333, 0.1667, 0.4938], ["Ga", 0.5, 0.5, 0.4938], ["Ga", 0.6667, 0.8333, 0.4938], ["Ga", 0.5, 0.0, 0.4938], ["Ga", 0.6667, 0.3333, 0.4938], ["Ga", 0.8333, 0.6667, 0.4938], ["Ga", 0.8333, 0.1667, 0.4938], ["N", 0.1667, 0.6667, 0.48], ["N", 0.3333, 1.0, 0.48], ["N", 0.1667, 0.1667, 0.48], ["N", 0.3333, 0.5, 0.48], ["N", 0.5, 0.8333, 0.48], ["N", 0.5, 0.3333, 0.48], ["N", 0.6667, 0.6667, 0.48], ["N", 0.8333, 1.0, 0.48], ["N", 0.6667, 0.1667, 0.48], ["N", 0.8333, 0.5, 0.48], ["N", 0.0, 0.8333, 0.48], ["N", 1.0, 0.3333, 0.48], ["Ga", 0.1667, 0.6667, 0.4377], ["Ga", 0.3333, 1.0, 0.4377], ["Ga", 0.1667, 0.1667, 0.4377], ["Ga", 0.3333, 0.5, 0.4377], ["Ga", 0.5, 0.8333, 0.4377], ["Ga", 0.5, 0.3333, 0.4377], ["Ga", 0.6667, 0.6667, 0.4377], ["Ga", 0.8333, 1.0, 0.4377], ["Ga", 0.6667, 0.1667, 0.4377], ["Ga", 0.8333, 0.5, 0.4377], ["Ga", 0.0, 0.8333, 0.4377], ["Ga", 1.0, 0.3333, 0.4377], ["N", 0.0, 0.5, 0.4239], ["N", 0.1667, 0.8333, 0.4239], ["N", 0.0, 0.0, 0.4239], ["N", 0.1667, 0.3333, 0.4239], ["N", 0.3333, 0.6667, 0.4239], ["N", 0.3333, 0.1667, 0.4239], ["N", 0.5, 0.5, 0.4239], ["N", 0.6667, 0.8333, 0.4239], ["N", 0.5, 0.0, 0.4239], ["N", 0.6667, 0.3333, 0.4239], ["N", 0.8333, 0.6667, 0.4239], ["N", 0.8333, 0.1667, 0.4239], ["Ga", 0.0, 0.5, 0.3816], ["Ga", 0.1667, 0.8333, 0.3816], ["Ga", 0.0, 0.0, 0.3816], ["Ga", 0.1667, 0.3333, 0.3816], ["Ga", 0.3333, 0.6667, 0.3816], ["Ga", 0.3333, 0.1667, 0.3816], ["Ga", 0.5, 0.5, 0.3816], ["Ga", 0.6667, 0.8333, 0.3816], ["Ga", 0.5, 0.0, 0.3816], ["Ga", 0.6667, 0.3333, 0.3816], ["Ga", 0.8333, 0.6667, 0.3816], ["Ga", 0.8333, 0.1667, 0.3816], ["N", 0.1667, 0.6667, 0.3678], ["N", 0.3333, 1.0, 0.3678], ["N", 0.1667, 0.1667, 0.3678], ["N", 0.3333, 0.5, 0.3678], ["N", 0.5, 0.8333, 0.3678], ["N", 0.5, 0.3333, 0.3678], ["N", 0.6667, 0.6667, 0.3678], ["N", 0.8333, 1.0, 0.3678], ["N", 0.6667, 0.1667, 0.3678], ["N", 0.8333, 0.5, 0.3678], ["N", 0.0, 0.8333, 0.3678], ["N", 1.0, 0.3333, 0.3678], ["H", 0.3333, 1.0, 0.3457], ["H", 0.1667, 0.1667, 0.3457], ["H", 0.3333, 0.5, 0.3457], ["H", 0.5, 0.8333, 0.3457], ["H", 0.6667, 0.6667, 0.3457], ["H", 0.6667, 0.1667, 0.3457], ["H", 0.8333, 0.5, 0.3457], ["H", 0.0, 0.8333, 0.3457], ["H", 1.0, 0.3333, 0.3457], ["Ga", 0.9982, 0.4998, 0.9982], ["Ga", 0.1628, 0.8329, 0.9986], ["Ga", 0.9935, 0.9963, 0.9998], ["Ga", 0.1634, 0.3296, 0.0076], ["Ga", 0.3265, 0.6616, 0.9981], ["Ga", 0.3338, 0.1656, 0.9972], ["Ga", 0.498, 0.5006, 0.001], ["Ga", 0.6668, 0.8334, 0.9992], ["Ga", 0.4948, 0.9964, 0.9978], ["Ga", 0.6621, 0.3282, 1.0], ["Ga", 0.831, 0.6644, 0.9994], ["Ga", 0.8268, 0.162, 0.0011], ["N", 0.1637, 0.6655, 0.0128], ["N", 0.3295, 0.9984, 0.0131], ["N", 0.1654, 0.1631, 0.0134], ["N", 0.3293, 0.499, 0.0143], ["N", 0.4954, 0.8285, 0.0122], ["N", 0.4966, 0.3319, 0.0135], ["N", 0.6666, 0.6676, 0.0141], ["N", 0.8301, 0.9984, 0.0145], ["N", 0.6601, 0.1614, 0.014], ["N", 0.8312, 0.4958, 0.0134], ["N", 0.9972, 0.8317, 0.0135], ["N", 0.9967, 0.3324, 0.0137], ["Ga", 0.1665, 0.667, 0.0552], ["Ga", 0.333, 0.9996, 0.0551], ["Ga", 0.1671, 0.164, 0.0563], ["Ga", 0.3348, 0.5022, 0.0568], ["Ga", 0.4996, 0.8333, 0.0549], ["Ga", 0.4994, 0.3326, 0.0556], ["Ga", 0.6678, 0.6678, 0.0559], ["Ga", 0.8326, 0.9992, 0.0562], ["Ga", 0.6646, 0.1655, 0.0559], ["Ga", 0.8329, 0.4996, 0.0555], ["Ga", 0.9998, 0.8326, 0.0556], ["Ga", 0.9977, 0.3337, 0.0566], ["N", 0.0, 0.5, 0.0699], ["N", 0.1667, 0.8333, 0.0699], ["N", 0.0, 0.0, 0.0699], ["N", 0.1667, 0.3333, 0.0699], ["N", 0.3333, 0.6667, 0.0699], ["N", 0.3333, 0.1667, 0.0699], ["N", 0.5, 0.5, 0.0699], ["N", 0.6667, 0.8333, 0.0699], ["N", 0.5, 0.0, 0.0699], ["N", 0.6667, 0.3333, 0.0699], ["N", 0.8333, 0.6667, 0.0699], ["N", 0.8333, 0.1667, 0.0699], ["Ga", 0.0, 0.5, 0.1122], ["Ga", 0.1667, 0.8333, 0.1122], ["Ga", 0.0, 0.0, 0.1122], ["Ga", 0.1667, 0.3333, 0.1122], ["Ga", 0.3333, 0.6667, 0.1122], ["Ga", 0.3333, 0.1667, 0.1122], ["Ga", 0.5, 0.5, 0.1122], ["Ga", 0.6667, 0.8333, 0.1122], ["Ga", 0.5, 0.0, 0.1122], ["Ga", 0.6667, 0.3333, 0.1122], ["Ga", 0.8333, 0.6667, 0.1122], ["Ga", 0.8333, 0.1667, 0.1122], ["N", 0.1667, 0.6667, 0.126], ["N", 0.3333, 1.0, 0.126], ["N", 0.1667, 0.1667, 0.126], ["N", 0.3333, 0.5, 0.126], ["N", 0.5, 0.8333, 0.126], ["N", 0.5, 0.3333, 0.126], ["N", 0.6667, 0.6667, 0.126], ["N", 0.8333, 1.0, 0.126], ["N", 0.6667, 0.1667, 0.126], ["N", 0.8333, 0.5, 0.126], ["N", 0.0, 0.8333, 0.126], ["N", 1.0, 0.3333, 0.126], ["Ga", 0.1667, 0.6667, 0.1683], ["Ga", 0.3333, 1.0, 0.1683], ["Ga", 0.1667, 0.1667, 0.1683], ["Ga", 0.3333, 0.5, 0.1683], ["Ga", 0.5, 0.8333, 0.1683], ["Ga", 0.5, 0.3333, 0.1683], ["Ga", 0.6667, 0.6667, 0.1683], ["Ga", 0.8333, 1.0, 0.1683], ["Ga", 0.6667, 0.1667, 0.1683], ["Ga", 0.8333, 0.5, 0.1683], ["Ga", 0.0, 0.8333, 0.1683], ["Ga", 1.0, 0.3333, 0.1683], ["N", 0.0, 0.5, 0.1821], ["N", 0.1667, 0.8333, 0.1821], ["N", 0.0, 0.0, 0.1821], ["N", 0.1667, 0.3333, 0.1821], ["N", 0.3333, 0.6667, 0.1821], ["N", 0.3333, 0.1667, 0.1821], ["N", 0.5, 0.5, 0.1821], ["N", 0.6667, 0.8333, 0.1821], ["N", 0.5, 0.0, 0.1821], ["N", 0.6667, 0.3333, 0.1821], ["N", 0.8333, 0.6667, 0.1821], ["N", 0.8333, 0.1667, 0.1821], ["Ga", 0.0, 0.5, 0.2244], ["Ga", 0.1667, 0.8333, 0.2244], ["Ga", 0.0, 0.0, 0.2244], ["Ga", 0.1667, 0.3333, 0.2244], ["Ga", 0.3333, 0.6667, 0.2244], ["Ga", 0.3333, 0.1667, 0.2244], ["Ga", 0.5, 0.5, 0.2244], ["Ga", 0.6667, 0.8333, 0.2244], ["Ga", 0.5, 0.0, 0.2244], ["Ga", 0.6667, 0.3333, 0.2244], ["Ga", 0.8333, 0.6667, 0.2244], ["Ga", 0.8333, 0.1667, 0.2244], ["N", 0.1667, 0.6667, 0.2382], ["N", 0.3333, 1.0, 0.2382], ["N", 0.1667, 0.1667, 0.2382], ["N", 0.3333, 0.5, 0.2382], ["N", 0.5, 0.8333, 0.2382], ["N", 0.5, 0.3333, 0.2382], ["N", 0.6667, 0.6667, 0.2382], ["N", 0.8333, 1.0, 0.2382], ["N", 0.6667, 0.1667, 0.2382], ["N", 0.8333, 0.5, 0.2382], ["N", 0.0, 0.8333, 0.2382], ["N", 1.0, 0.3333, 0.2382], ["H", 0.3333, 1.0, 0.2602], ["H", 0.1667, 0.1667, 0.2602], ["H", 0.3333, 0.5, 0.2602], ["H", 0.5, 0.8333, 0.2602], ["H", 0.6667, 0.6667, 0.2602], ["H", 0.6667, 0.1667, 0.2602], ["H", 0.8333, 0.5, 0.2602], ["H", 0.0, 0.8333, 0.2602], ["H", 1.0, 0.3333, 0.2602], ["O", 0.1788, 0.3388, 0.6469], ["O", 0.5063, 0.0149, 0.6464], ["Sc", 0.4758, 0.4894, 0.8776], ["Sc", 0.794, 0.5814, 0.828], ["O", 0.5749, 0.975, 0.8398], ["Sc", 0.062, 0.246, 0.8825], ["O", 0.6518, 0.3145, 0.9601], ["O", 0.8293, 0.6462, 0.9602], ["Er", 0.642, 0.4892, 0.9367], ["O", 0.9825, 0.0855, 0.8482], ["O", 0.7419, 0.9422, 0.8837], ["O", 0.8963, 0.2814, 0.8593], ["Er", 0.9122, 0.8914, 0.8738], ["O", 0.4499, 0.7831, 0.9107], ["Er", 0.3601, 0.5172, 0.6779], ["O", 0.847, 0.3191, 0.6965], ["Er", 0.9663, 0.2279, 0.7834], ["O", 0.4519, 0.7637, 0.7928], ["Sc", 0.782, 0.0724, 0.8485], ["O", 0.4682, 0.7091, 0.7038], ["Sc", 0.6755, 0.512, 0.6648], ["O", 0.3568, 0.2153, 0.7484], ["O", 0.488, 0.6403, 0.8509], ["O", 0.6768, 0.3497, 0.6451], ["O", 0.1728, 0.8351, 0.6466], ["O", 0.9935, 0.3116, 0.9162], ["O", 0.371, 0.4567, 0.791], ["Sc", 0.1244, 0.7731, 0.8712], ["O", 0.34, 0.8466, 0.6919], ["O", 0.8224, 0.1643, 0.962], ["O", 0.9908, 0.8587, 0.765], ["O", 0.0138, 0.1637, 0.6938], ["Sc", 0.6704, 0.9285, 0.7739], ["O", 0.1014, 0.4165, 0.8077], ["Sc", 0.7441, 0.1648, 0.7292], ["Er", 0.7044, 0.3524, 0.8783], ["Sc", 0.982, 0.6558, 0.9339], ["O", 0.8404, 0.1722, 0.646], ["O", 0.3086, 0.7983, 0.8573], ["O", 0.1711, 0.7059, 0.8021], ["Er", 0.9985, 0.8214, 0.6746], ["O", 0.9869, 0.0037, 0.9607], ["Sc", 0.3415, 0.0163, 0.673], ["O", 0.6264, 0.2639, 0.7475], ["O", 0.6762, 0.7614, 0.7677], ["O", 0.1713, 0.0155, 0.6959], ["Sc", 0.0077, 0.334, 0.6689], ["Sc", 0.5022, 0.8125, 0.8694], ["O", 0.3304, 0.1594, 0.9577], ["Er", 0.5647, 0.6339, 0.8061], ["Sc", 0.6751, 0.1905, 0.6676], ["Sc", 0.3788, 0.794, 0.731], ["O", 0.7021, 0.5457, 0.7868], ["O", 0.8473, 0.0693, 0.7481], ["Er", 0.9791, 0.9487, 0.8096], ["Er", 0.1471, 0.0053, 0.9323], ["O", 0.5127, 0.1727, 0.6939], ["O", 0.6812, 0.0287, 0.6923], ["Sc", 0.1646, 0.4996, 0.9243], ["Sc", 0.1701, 0.6655, 0.6683], ["O", 0.3205, 0.9874, 0.9112], ["Er", 0.0362, 0.0381, 0.7324], ["Sc", 0.003, 0.4981, 0.7221], ["O", 0.1076, 0.1463, 0.7798], ["Sc", 0.1048, 0.748, 0.7654], ["Sc", 0.8266, 0.3169, 0.9369], ["Sc", 0.3162, 0.253, 0.7867], ["O", 0.8744, 0.8639, 0.7066], ["O", 0.6235, 0.472, 0.8511], ["O", 0.1957, 0.619, 0.7486], ["Sc", 0.2572, 0.5834, 0.7879], ["O", 0.8349, 0.6706, 0.6458], ["O", 0.8991, 0.3355, 0.7542], ["O", 0.5146, 0.5152, 0.6466], ["O", 0.2839, 0.8953, 0.7504], ["Sc", 0.8372, 0.0007, 0.6739], ["O", 0.916, 0.5858, 0.7501], ["Er", 0.3738, 0.8974, 0.8169], ["O", 0.0778, 0.8917, 0.8444], ["O", 0.5907, 0.617, 0.908], ["O", 0.6564, 0.5173, 0.7082], ["O", 0.3826, 0.1012, 0.7987], ["O", 0.9962, 0.999, 0.6474], ["O", 0.3156, 0.1441, 0.6448], ["O", 0.4974, 0.5223, 0.9623], ["O", 0.675, 0.8451, 0.959], ["O", 0.1526, 0.4973, 0.6934], ["O", 0.8205, 0.4077, 0.8135], ["O", 0.9491, 0.5935, 0.8559], ["Sc", 0.9892, 0.4566, 0.8354], ["O", 0.0268, 0.4991, 0.6443], ["Sc", 0.3231, 0.8318, 0.933], ["Sc", 0.185, 0.1776, 0.6703], ["O", 0.6764, 0.8579, 0.6475], ["O", 0.1465, 0.6575, 0.9098], ["O", 0.3504, 0.6783, 0.647], ["O", 0.0008, 0.4936, 0.958], ["O", 0.4714, 0.9872, 0.9585], ["Sc", 0.4376, 0.0883, 0.7585], ["Er", 0.8353, 0.0219, 0.9334], ["Er", 0.7866, 0.6906, 0.7419], ["O", 0.821, 0.4824, 0.9132], ["O", 0.7979, 0.769, 0.8298], ["O", 0.3436, 0.3299, 0.6948], ["O", 0.5242, 0.3305, 0.903], ["O", 0.0255, 0.0733, 0.905], ["O", 0.5582, 0.9881, 0.7492], ["Sc", 0.5138, 0.6894, 0.9388], ["O", 0.8126, 0.0422, 0.8051], ["O", 0.1485, 0.8233, 0.9584], ["Sc", 0.5151, 0.8505, 0.6712], ["O", 0.6722, 0.1913, 0.909], ["Sc", 0.7729, 0.4149, 0.7721], ["Sc", 0.4892, 0.1512, 0.9309], ["Sc", 0.4955, 0.3189, 0.7164], ["O", 0.0099, 0.8104, 0.9043], ["O", 0.0284, 0.6633, 0.6966], ["O", 0.2517, 0.4173, 0.8925], ["O", 0.314, 0.6411, 0.9575]]}, "definitions": "The barrier for holes is the channel's valence edge less the insulator's, and that for electrons is the insulator's conduction edge less the channel's. By our own rule, the glass's valence edge passes over one filled level for every 20 anions, which in oxides usually puts it 0.2 to 0.7 eV under the highest, and with nitrogen can put it further. Its conduction edge passes over up to as many empty levels that are spread over fewer than ten atoms.", "run_times": ["r²SCAN and HSE06 on the channel's crystal in our DFT code (4 atoms): 11 s on 16 vCPUs (Intel Xeon).", "melt, quench and vibrations of the glass with PET-MAD, 6 runs (100 atoms): 2,202 to 2,689 s each on 4 vCPUs (AMD EPYC).", "r²SCAN relaxation of the glass in our DFT code, 6 runs (100 atoms): 95 to 447 s each on 16 vCPUs (AMD EPYC, Intel Xeon).", "levels of the glass in our DFT code, once with HSE06 and twice with dielectric-dependent PBE0, 6 runs (100 atoms): 239 to 318 s each on 16 vCPUs (AMD EPYC).", "melt and quench of the insulator on the channel with PET-MAD, 10 runs (287 atoms): 1,365 to 4,571 s each on 16 vCPUs (AMD EPYC).", "r²SCAN relaxation of the stack in our DFT code, 10 runs (377 atoms): 403 to 1,712 s each on 16 vCPUs (AMD EPYC, Intel Xeon)."]}